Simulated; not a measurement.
{"formula": "Li2TlInS4", "space_group": "I-4", "property": "Bader charges", "method": {"name": "r²SCAN, with Bader's analysis of the density", "program": "our DFT code", "known_error": "In our tests on over 100 crystals, our DFT code's and VASP's mean charges of an element differed by 0.01 e in the median, and by about 0.3 e at most, in perchlorates, where our DFT code's match a calculation with all the electrons."}, "notes": ["A Bader charge is not an oxidation state: in a salt it's usually smaller, and in an alloy it also counts how the atoms share the space.", "Our own script averages the atoms' charges, and gives any maximum of the density on a bond between two like atoms of a non-metal or metalloid to those atoms.", "The values leave out spin–orbit coupling.", "The remaining notes are on the crystal's structure and ground state.", "The gap in r²SCAN is typically 20 to 30% too narrow, by our tests."], "structure": {"cell": {"a": 5.722, "c": 11.377}, "sites": [["Li", "2a", 0, 0, 0], ["Li", "2c", 0, 0.5, 0.25], ["Tl", "2b", 0, 0, 0.5], ["In", "2d", 0, 0.5, 0.75], ["S", "8g", 0.2388, 0.244, 0.1276]], "relaxed_in": "r²SCAN", "starting_structure": "a calculated one from the Open Quantum Materials Database"}, "values": {"mean_charges_e": {"Li": 0.89, "Tl": 0.96, "In": 1.35, "S": -1.02}, "mean_basin_volumes_Å3": {"Li": 3.7, "Tl": 24.2, "In": 19.1, "S": 33.9}}, "ground_state": {"method": "r²SCAN", "program": "our DFT code", "energy_above_hull_meV_per_atom": 1, "magnetic_order": "none"}, "run_times": {"this_property": ["Our DFT code, r²SCAN single point with Bader charges (8 atoms, 200 k-points): 16 s on 4 vCPUs (Intel Xeon)."]}}